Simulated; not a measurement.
{"formula": "MgMnPt6", "space_group": "P4/mmm", "property": "Bader charges", "method": {"name": "r²SCAN, with Bader's analysis of the density", "program": "our DFT code", "known_error": "In our tests on over 100 crystals, our DFT code's and VASP's mean charges of an element differed by 0.01 e in the median, and by about 0.3 e at most, in perchlorates, where our DFT code's match a calculation with all the electrons."}, "notes": ["Sites are numbered by element in the order of the structure's list, and are given only where an element's atoms differ by 0.05 e or more.", "A Bader charge is not an oxidation state: in a salt it's usually smaller, and in an alloy it also counts how the atoms share the space.", "Our own script averages the atoms' charges, and gives any maximum of the density on a bond between two like atoms of a non-metal or metalloid to those atoms.", "Electrons between the atoms, as in an electride, count as an atom's unless the density has a maximum there.", "The values leave out spin–orbit coupling.", "The remaining notes are on the crystal's structure and ground state.", "r²SCAN can give a metal moments that are too large, or that the real one lacks, and can choose the wrong order."], "values": {"mean_charges_e": {"Mg": 1.66, "Mn": 1.13, "Pt": -0.47}, "charges_of_unlike_sites_e": {"Pt1": -0.56, "Pt2": -0.37, "Pt3": -0.46}, "mean_basin_volumes_Å3": {"Mg": 4.9, "Mn": 9.5, "Pt": 17.7}}, "structure": {"cell": {"a": 3.916, "c": 7.847}, "sites": [["Mg", "1a", 0, 0, 0], ["Mn", "1b", 0, 0, 0.5], ["Pt", "1c", 0.5, 0.5, 0], ["Pt", "1d", 0.5, 0.5, 0.5], ["Pt", "4i", 0, 0.5, 0.2521]], "relaxed_in": "r²SCAN", "starting_structure": "a calculated one from the Alexandria database"}, "ground_state": {"method": "r²SCAN", "program": "our DFT code", "energy_above_hull_meV_per_atom": 0, "magnetic_order": "ferromagnetic"}, "run_times": {"this_property": ["Our DFT code, r²SCAN single point with Bader charges (8 atoms, 784 k-points, spin-polarised): 85 s on 4 vCPUs (AMD EPYC)."]}}